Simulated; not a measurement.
{"formula": "YSc2AgN", "space_group": "P4/mmm", "property": "magnetic ground state among collinear orders", "method": {"name": "r²SCAN", "program": "dft", "known_error": "On metals with no moment on V to Ni or in an f shell in our tests, it told rightly whether a magnet has a net moment or is an antiferromagnet in 4 of 7, gave moments to 7 of 18 that have no magnetic order, and made weak magnets' moments several times too large. Its competing phases and elements may have used any of our builds. Put on one zero, their energies agreed within 0.13 meV per atom in nine of ten, but about one magnetic run in fifty ended in another state."}, "notes": ["The moments are spins alone, and a site's is that within a sphere whose radius is about 0.4 of its atom's shortest bond.", "The polarisation is averaged over about 0.1 eV."], "caution": "Some of these results are doubtful; see the notes after them.", "structure": {"cell": {"a": 4.41, "c": 4.836}, "sites": [["Y", "1a", 0, 0, 0], ["Sc", "2e", 0, 0.5, 0.5], ["Ag", "1c", 0.5, 0.5, 0], ["N", "1b", 0, 0, 0.5]], "relaxed_in": "r²SCAN", "starting_structure": "a calculated one from the Alexandria database"}, "values": {"magnetic_order": "ferromagnetic", "kind_of_order_is_decided_in_this_method": true, "net_moment_μB_per_formula_unit": 0.99, "magnetisation_T": 0.12, "site_moments_μB": {"Y": 0.08, "Sc": 0.12, "Ag": 0.07}, "spin_polarisation_at_fermi_level_percent": 23, "list_of_orders": [{"order": "parallel spins", "energy_meV_per_magnetic_atom": 0}, {"order": "no moments", "energy_meV_per_magnetic_atom": 9.9}]}, "ground_state": {"method": "r²SCAN", "program": "dft", "energy_above_hull_meV_per_atom": 70}, "notes_on_the_results": {"notes": ["By their coarse meshes of k-points, the list's energies can be several meV off.", "The pairs that N bridges at over 140° are Sc–N–Sc at 4.41 Å (180°); and Y–N–Y at 4.84 Å (180°). DFT often gives a metal weak moments that the real one lacks, so this one's may not be real.", "This is the lowest state found from seven collinear starts. The list's distances and energies, per Y or Sc or Ag atom, are from rougher runs with fewer k-points, on the structure relaxed from parallel spins. With the full k-points, and relaxed only where that promised a gain, the best other state lies 7.3 meV per Y or Sc or Ag atom higher."]}}